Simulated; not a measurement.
{"formula": "SrIrIn6", "space_group": "P4/mmm", "property": "relaxed structure and formation energy", "method": {"name": "r²SCAN", "program": "dft", "known_error": "On alloys and other crystals with few anions or none in our tests, it missed measured formation enthalpies by 0.05 eV per atom and volumes by 1.5% on average. Its competing phases and elements may have used any of our builds. Put on one zero, their energies agreed within 0.13 meV per atom in nine of ten, but about one magnetic run in fifty ended in another state."}, "notes": ["A learned potential took the relaxation's first steps, and DFT finished it. No distortion of lower symmetry was looked for, except any that an order of spins or orbitals brings, so the crystal may be unstable against one.", "The values with spin–orbit coupling rest on a further run, with no atom moved. All the others leave it out.", "The hull is built from a list of measured and predicted phases of these elements, in the same method. Most of those were relaxed by a learned potential and then loosely by DFT, which in a few left the potential's cell as it was.", "In our tests the cohesive energies of 22 transition metals missed by 0.4 eV per atom on average, and a compound carries its elements' errors in proportion.", "The states at the Fermi level are averaged over about 0.1 eV.", "A label such as In1 counts that element's sites, in the structure's order.", "The formation energy is relative to fcc Sr (ferromagnetic in r²SCAN, unlike the real metal; the moments lower that metal by about 8 meV per Sr atom), fcc Ir and tetragonal In."], "structure": {"cell": {"a": 4.628, "c": 9.574}, "sites": [["Sr", "1a", 0, 0, 0], ["Ir", "1b", 0, 0, 0.5], ["In", "2h", 0.5, 0.5, 0.1455], ["In", "4i", 0, 0.5, 0.3415]], "relaxed_in": "r²SCAN", "before_relaxation": {"source": "a calculated one from the Alexandria database", "space_group": "P4/mmm", "cell": {"a": 4.623, "c": 9.881}, "sites": [["Sr", "1a", 0, 0, 0], ["Ir", "1b", 0, 0, 0.5], ["In", "2h", 0.5, 0.5, 0.1431], ["In", "4i", 0, 0.5, 0.342]]}}, "values": {"formation_energy_eV_per_atom": -0.367, "energy_above_hull_meV_per_atom": 23, "cohesive_energy_eV_per_atom": 3.28, "band_gap_eV": 0.0, "states_at_fermi_level_per_eV_per_atom": 0.32, "unenhanced_sommerfeld_coefficient_mJ_per_K2_per_mol_of_atoms": 0.76, "density_g_per_cm3": 7.84, "volume_Å3_per_atom": 25.64, "magnetic_order": "none", "formation_energy_with_spin_orbit_eV_per_atom": -0.365, "band_gap_with_spin_orbit_eV": 0.0, "states_at_fermi_level_with_spin_orbit_per_eV_per_atom": 0.34, "dimensions_of_bonding": 3, "is_polar": false, "nearest_neighbours_Å": {"Ir–In": 2.77, "In–In": 2.79, "Sr–In": 3.56}, "neighbours": {"Sr": "16 In (8 at 3.56 and 8 at 4.01 Å)", "Ir": "8 In at 2.77 Å [cube]", "In1": "5 In (1 at 2.79 and 4 at 2.98 Å) and 4 Sr at 3.56 Å", "In2": "2 Ir at 2.77 Å, 7 In (2 at 2.98, 1 at 3.03 and 4 at 3.27 Å) and 2 Sr at 4.01 Å"}, "lowest_mixture_of_other_formulas": [{"formula": "SrIr2In8", "space_group": "Pbam", "share_of_atoms": 0.688, "formation_energy_eV_per_atom": -0.379, "structure_is_from": "the Materials Project"}, {"formula": "SrIn4", "space_group": "I4/mmm", "share_of_atoms": 0.312, "formation_energy_eV_per_atom": -0.407, "structure_is_from": "the Materials Project"}], "energy_above_that_mixture_meV_per_atom": 20}, "notes_on_the_results": {"notes": ["The crystal lies 23 meV per atom above another structure of this formula, one from OQMD in space group Pmma. That structure has a formation energy of −0.390 eV per atom and 24.9 Å³ per atom, and is listed with 16 atoms in its primitive cell. On its own mesh of k-points, that structure's gap is zero in r²SCAN.", "No moments survive from a start with parallel spins."]}, "run_times": {"relaxation_and_ground_state": ["The learned potential PET-MAD, first guess at the structure, which DFT may not use (8 atoms): 11 s on 4 vCPUs (AMD EPYC).", "r²SCAN single point, 4 runs (8 atoms): from 7 s (192 k-points, light settings) to 24 s (432 k-points) on 4 vCPUs (Intel Xeon), summing to 56 s.", "r²SCAN relaxation (8 atoms, 192 k-points, 5 steps): 25 s on 4 vCPUs (Intel Xeon).", "r²SCAN single point with band energies (8 atoms, 216 k-points, bands at 121 k-points): 9 s on 16 vCPUs (Intel Xeon).", "r²SCAN single point with density of states (8 atoms, 147 k-points, 1,176-point k-mesh for the density of states): 9 s on 4 vCPUs (AMD EPYC).", "r²SCAN+SOC single point with density of states (8 atoms, 147 k-points, 1,176-point k-mesh for the density of states): 15 s on 16 vCPUs (AMD EPYC).", "Together these used 13 vCPU-minutes."]}}